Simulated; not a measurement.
{"formula": "Ca5Rh2Sb", "space_group": "I4/mcm", "property": "electric field gradients and quadrupole couplings", "method": {"name": "r²SCAN", "program": "dft", "known_error": "In our tests on 74 crystals, none a known magnet or with a U, 83 quadrupole couplings lay typically 10% from the measured ones, but small ones can be far off, and in four salts with nearly degenerate d orbitals Fe's Mössbauer splittings were mostly 1.6 to 3 times too large."}, "notes": ["Spin–orbit coupling is left out, which can move the gradients at and beside Sb. In our tests it moved some heavy elements' by next to nothing, and Bi's in Bi₂Se₃ by over half.", "The gradients are those of the magnetic state, whose order, uneven filling of the orbitals or slight distortion can give a site a gradient or an asymmetry that the structure's symmetry forbids."], "caution": "Some of these results are doubtful; see the notes after them.", "values": {"sites": null}, "structure": {"cell": {"a": 7.709, "c": 14.503}, "sites": [["Ca", "4c", 0, 0, 0], ["Ca", "16l", 0.1718, 0.6718, 0.1319], ["Rh", "8h", 0.3798, 0.8798, 0], ["Sb", "4a", 0, 0, 0.25]], "relaxed_in": "r²SCAN", "starting_structure": "a guess, made by putting other elements into another crystal's structure, and relaxing or resizing it with learned potentials"}, "ground_state": {"method": "r²SCAN", "program": "dft", "energy_above_hull_meV_per_atom": 0, "magnetic_order": "ferromagnetic"}, "notes_on_the_results": {"notes": ["The gradients are for atoms at rest. Vzz is the tensor's principal value of largest size, in 10²¹ V/m², and η its asymmetry. C_Q is the size of eQVzz/h, for ¹²¹Sb, which has spin 5/2 and Q = −543 mb (Stone, IAEA, INDC(NDS)-0833, 2021). A site's number counts its element's sites in the structure's order. None is given as a value, since a gradient at Sb didn't settle.", "The gradient at Sb didn't settle, since its Vzz of about +0.57 changes by 0.87 on a coarser mesh of k-points.", "Vzz at other sites: Ca1 +4.40, Ca2 −0.87, Rh −2.60 (with η = 0.91, so of unsure sign).", "At another element's site that isn't called unsure, a coarser mesh of k-points may change the gradient by up to a quarter, or by 0.04 × 10²¹ V/m² where it is small.", "The remaining notes are on the crystal's structure and ground state.", "DFT often gives a metal weak moments that the real one lacks, so this one's may not be real."]}, "run_times": {"this_property": ["r²SCAN single point with electric field gradients, 2 runs (16 atoms, spin-polarised): 52 s (200 k-points) and 3.0 min (432 k-points) on 16 vCPUs (AMD EPYC)."]}}